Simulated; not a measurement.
{"formula": "Zr2TaPd", "space_group": "P4/mmm", "property": "electric field gradients and quadrupole couplings", "method": {"name": "r²SCAN", "program": "our DFT code", "known_error": "In our tests on 74 crystals, 83 quadrupole couplings of various elements lay typically 10% from the measured ones, and within 25% four times in five, though small ones can be far off."}, "notes": ["The gradients are for atoms at rest. Vzz is the tensor's principal value of largest size. A coupling is the size of eQVzz/h, for the isotope's tabulated quadrupole moment Q (Stone, IAEA, INDC(NDS)-0833, 2021).", "Spin–orbit coupling is left out, which can move the gradients at and beside Ta. In our tests it moved some heavy elements' by next to nothing, and Bi's in Bi₂Se₃ by over half.", "The gradient at Pd is what is left of large parts that cancel. In our repeats of gradients over 0.3 × 10²¹ V/m² that passed our other checks, our DFT code's and VASP's sizes differed by over a quarter at 3 of 36 sites of Pd and 12 of 55 of Pt."], "caution": "Some of these results are doubtful; see the notes after them.", "structure": {"cell": {"a": 3.319, "c": 7.033}, "sites": [["Zr", "2g", 0, 0, 0.254], ["Ta", "1c", 0.5, 0.5, 0], ["Pd", "1d", 0.5, 0.5, 0.5]], "relaxed_in": "r²SCAN", "starting_structure": "a calculated one from the Alexandria database"}, "values": {"sites": {"Zr": {"Vzz_1e21_V_per_m2": 1.01, "asymmetry": 0.0, "isotope": "91Zr", "quadrupole_coupling_size_MHz": 4.28, "highest_NQR_line_MHz": 1.28}, "Ta": {"Vzz_1e21_V_per_m2": 29.4, "asymmetry": 0.0, "isotope": "181Ta", "quadrupole_coupling_size_MHz": 2251, "highest_NQR_line_MHz": 482}, "Pd": {"Vzz_1e21_V_per_m2": -9.64, "asymmetry": 0.0, "Vzz_axis": "along c", "isotope": "105Pd", "quadrupole_coupling_size_MHz": 154, "highest_NQR_line_MHz": 46.1}}}, "ground_state": {"method": "r²SCAN", "program": "our DFT code", "energy_above_hull_meV_per_atom": 63, "magnetic_order": "none"}, "notes_on_the_results": {"notes": ["By Löwdin's projections, Pd's d orbitals hold 9.26 electrons, and dxy + dx²−y² − (dxz + dyz)/2 − dz² is +0.02, with z along the axis of Vzz. These counts move charge from anions to cations, so they compare only between sites with like neighbours, and to about 0.03 electron. A positive imbalance makes Vzz more positive, but uneven p orbitals, which aren't counted, often outweigh it.", "At Zr and Ta, a coarser mesh of k-points may change the gradient by up to a quarter, or by 0.04 × 10²¹ V/m² where it is small."]}, "run_times": {"this_property": ["Our DFT code, r²SCAN single point with electric field gradients (4 atoms, 12,672 k-points): 14 s on 16 vCPUs (AMD EPYC).", "Our DFT code, r²SCAN single point with electric field gradients (4 atoms, 5,054 k-points): 23 s on 4 vCPUs (AMD EPYC).", "Our DFT code, r²SCAN single point (4 atoms, 2,700 k-points): 20 s on 4 vCPUs (AMD EPYC).", "Together these used 6.6 vCPU-minutes."]}}